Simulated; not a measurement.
{"formula": "Nb5Ga2Sb", "space_group": "I4/mcm", "property": "Bader charges", "method": {"name": "r²SCAN, with Bader's analysis of the density", "program": "our DFT code", "known_error": "In our tests on over 100 crystals, our DFT code's and VASP's mean charges of an element differed by 0.01 e in the median, and by about 0.3 e at most, in perchlorates, where our DFT code's match a calculation with all the electrons."}, "notes": ["Sites are numbered by element in the order of the structure's list, and are given only where an element's atoms differ by 0.05 e or more.", "A Bader charge is not an oxidation state: in a salt it's usually smaller, and in an alloy it also counts how the atoms share the space.", "Our own script averages the atoms' charges, and gives any maximum of the density on a bond between two like atoms of a non-metal or metalloid to those atoms.", "Electrons between the atoms, as in an electride, count as an atom's unless the density has a maximum there.", "The values leave out spin–orbit coupling."], "structure": {"cell": {"a": 6.801, "c": 12.215}, "sites": [["Nb", "4c", 0, 0, 0], ["Nb", "16l", 0.1632, 0.6632, 0.148], ["Ga", "8h", 0.3681, 0.8681, 0], ["Sb", "4a", 0, 0, 0.25]], "relaxed_in": "r²SCAN", "starting_structure": "a calculated one from the Alexandria database"}, "values": {"mean_charges_e": {"Nb": 0.66, "Ga": -0.99, "Sb": -1.3}, "charges_of_unlike_sites_e": {"Nb1": 0.61, "Nb2": 0.67}, "mean_basin_volumes_Å3": {"Nb": 16.8, "Ga": 16.7, "Sb": 23.9}}, "ground_state": {"method": "r²SCAN", "program": "our DFT code", "energy_above_hull_meV_per_atom": 0, "magnetic_order": "none"}, "run_times": {"this_property": ["Our DFT code, r²SCAN single point with Bader charges (16 atoms, 300 k-points): 46 s on 4 vCPUs (AMD EPYC)."]}}